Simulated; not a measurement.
{"title": "On ScF₃(100) at its fivefold site, one Sc atom takes 1 N₂H₄", "sort": "ligand addition", "process": "A model of a step in thermal atomic layer etching. Materials and reagents are varied systematically, so this pair needn't be a known or workable etch.", "surface": "ScF₃(100) at its fivefold site. The reacting atom is one of the top Sc atoms, chosen for its low coordination. It starts with 5 F as neighbours, of which no F is terminal.", "notation": "Each energy is that of its equation's right side less the left, so it's negative where energy is released. What isn't in square brackets is a gas.", "series": [{"series": "On fluorides and fluorinated surfaces, a metal atom takes 1 N₂H₄", "what_changes": "the surface", "here": "ScF₃(100) at its fivefold site"}, {"series": "On ScF₃(100) at its fivefold site, one Sc atom takes 1 of a neutral base", "what_changes": "the ligand", "here": "N₂H₄"}, {"series": "On ScF₃(100) at its fivefold site, one Sc atom takes one N₂H₄ after another", "what_changes": "their number", "here": 1}], "method": {"slab": "The slab was cut from the crystal, at r²SCAN+rVV10's lattice, as a stoichiometric and nonpolar one whose ending the learned potential PET-MAD chose. Both its sides were relaxed in r²SCAN+rVV10 before its lowest atoms were held. For this record DFT relaxed all but the 35 held atoms of the slab's 120 (Sc₃₀F₉₀), in a periodic cell of 12.72 by 12.72 Å at 90° (1.62 nm²) that is 32.5 Å high.", "dft": "Plane-wave PAW DFT in our DFT code, with a cutoff of 570 eV (around which the plane waves fade out), the Γ point alone, Gaussian smearing of 0.02 eV and a dipole correction. Each gas is one molecule in a box, at the same cutoff. Structures were converged on r²SCAN+rVV10's own forces, to 0.03 eV/Å unless a doubt says otherwise, by our optimiser, in which a learned potential only chooses the next point. Each energy is then a single point with a search for lower electronic states, magnetic ones included. The values in HSE06-D3(BJ), rev-vdW-DF2, RPBE and ωB97M-V are such single points on r²SCAN+rVV10's structures, and not those methods' own minima or saddles. RPBE has no dispersion term, so can put a state that dispersion binds, as it does a large adsorbed molecule, far too high.", "search": "Each changed surface was searched with the potential PET-MAD-S 1.6, learned from r²SCAN without spin, with D3(BJ) added, in 144 to 528 relaxations from random starts, short hot dynamics, ligands placed anew and hops of anions. Only forms in which every ligand is whole and bonded to the reacting atom, and no other metal atom has moved by over 1.6 Å, were counted. Those counts include a deeper search, from new starts and with more moves of anions, for the surface without its Sc atom and 3 F. The vacancy was also searched without the limit on moves. More starts were then made from these states' forms and their relatives' (with other ligands, or more or fewer, on this slab or a like one), and most were first relaxed and ranked with a second learned potential. Such a start led DFT to the given form of [the surface without its Sc atom and 3 F] and [the surface without its Sc atom and 3 F, with its other metal atoms free to change sites]. This record's counts and times leave out that ranking, and the starts that weren't kept. Molecules' shapes and spins were searched with the learned potential OrbMol-v2. DFT relaxed the lowest one or few of each, and its own lowest is given. A lower form may exist.", "crystal": "The bulk crystal is ScF₃ in the space group Pm-3m, relaxed in r²SCAN+rVV10, with a 5×5×5 mesh of k-points."}, "known_errors": ["This sort of step hasn't been checked against measurements on surfaces.", "A search with twice the effort and another seed led DFT to a form of one of the changed surfaces over 0.1 eV lower in 11 of 46 repeated cases (by up to 1.33 eV). Those repeats were made without any deeper search. On halides, slabs with 1.5 to 2.1 times the atoms changed 12 cases' energies by 0.076 eV on average (2.1% of their mean size), and by at most 0.22. VASP, on the same structures and where it found the same total moments, changed 26 cases' energies by 0.035 eV on average (1.3% of their mean size), and by at most 0.18. A finer k-mesh changed 24 cases' energies by 0.007 eV on average (0.2% of their mean size), and by at most 0.08.", "With two or more ligands on the atom, one search alone can miss a far lower form. ", "Molecules and crystals passed our check of the changes between like cases, against measured or tabulated enthalpies, which include the vibrations that these energies lack. r²SCAN+rVV10's mean errors, with their shares of the enthalpies' mean size, were 0.17 eV (5%) for 19 sublimations of halides, 0.10 eV (9%) for 13 gaseous dimers and adducts, 0.31 eV (33%) for 9 gas reactions that each exchange two to four F for Cl (half of it from InF₃ alone) and 0.33 eV (35%) for 4 reactions that form gaseous acetylacetonates. In the first two groups its values mostly lie above the enthalpies. On r²SCAN+rVV10's structures the four shares were 4, 8, 50 and 52% in HSE06-D3(BJ); 11, 10, 39 and 46% in rev-vdW-DF2; 43, 42, 41 and 53% in RPBE; 4, 5, 35 and 24% in ωB97M-V.", "Energies are electronic ones, extrapolated to no smearing, with no zero-point, thermal or entropy terms and no spin–orbit coupling. They hold for this slab and coverage, and the slab's size wasn't varied for this case.", "These are differences between minima. No barrier was calculated, nor any decomposition of the ligands, and each gas is the one written molecule, though some would condense or form larger ones."], "doubts": ["Some of these results are doubtful; see the notes after them."], "values": [{"quantity": "energy to take up the last ligand", "definition": "[the starting surface] + N₂H₄ → [the surface with 1 N₂H₄ on its Sc atom]", "eV": {"r²SCAN+rVV10": -2.07, "HSE06-D3(BJ)": -1.94, "rev-vdW-DF2": -1.87, "RPBE": -1.1, "ωB97M-V": -2.04}, "agreement": "The 4 methods with dispersion agree on the sign, and span 0.20 eV, or 10% of r²SCAN+rVV10's value. RPBE, without dispersion, has the same sign as r²SCAN+rVV10."}, {"quantity": "energy for the atom to leave with its ligands", "definition": "[the surface with 1 N₂H₄ on its Sc atom] → [the surface without its Sc atom and 3 F] + ScF₃(N₂H₄)", "eV": {"r²SCAN+rVV10": 5.56, "HSE06-D3(BJ)": 5.98, "rev-vdW-DF2": 5.2, "RPBE": 4.48, "ωB97M-V": 5.62}, "agreement": "The 4 methods with dispersion agree on the sign, and span 0.78 eV, or 14% of r²SCAN+rVV10's value. RPBE, without dispersion, has the same sign as r²SCAN+rVV10."}, {"quantity": "energy for the atom to leave as its plain halide", "definition": "[the starting surface] → [the surface without its Sc atom and 3 F] + ScF₃", "eV": {"r²SCAN+rVV10": 5.04, "HSE06-D3(BJ)": 5.53, "rev-vdW-DF2": 4.78, "RPBE": 4.57, "ωB97M-V": 5.09}, "agreement": "The 4 methods with dispersion agree on the sign, and span 0.75 eV, or 15% of r²SCAN+rVV10's value. RPBE, without dispersion, has the same sign as r²SCAN+rVV10."}, {"quantity": "energy of the whole removal from this site", "definition": "[the starting surface] + N₂H₄ → [the surface without its Sc atom and 3 F] + ScF₃(N₂H₄)", "eV": {"r²SCAN+rVV10": 3.49, "HSE06-D3(BJ)": 4.03, "rev-vdW-DF2": 3.33, "RPBE": 3.39, "ωB97M-V": 3.58}, "agreement": "The 4 methods with dispersion agree on the sign, and span 0.70 eV, or 20% of r²SCAN+rVV10's value. RPBE, without dispersion, has the same sign as r²SCAN+rVV10."}, {"quantity": "energy of the vacancy's healing", "definition": "[the surface without its Sc atom and 3 F] → [the surface without its Sc atom and 3 F, with its other metal atoms free to change sites]", "eV": {"r²SCAN+rVV10": -0.47, "HSE06-D3(BJ)": -0.46, "rev-vdW-DF2": -0.44, "ωB97M-V": -0.5}}, {"quantity": "energy of the whole removal from the bulk crystal", "definition": "[one Sc atom's share of the bulk crystal] + N₂H₄ → ScF₃(N₂H₄)", "eV": {"r²SCAN+rVV10": 2.21, "HSE06-D3(BJ)": 2.2, "rev-vdW-DF2": 1.82, "RPBE": 1.3, "ωB97M-V": 2.27}, "agreement": "The 4 methods with dispersion agree on the sign, and span 0.45 eV, or 20% of r²SCAN+rVV10's value. RPBE, without dispersion, has the same sign as r²SCAN+rVV10."}], "notes": ["The energies of leaving and removal are to the vacancy at the atom's own site. Adding the energy of healing gives them once its neighbours have moved. The healed form includes a wider rearrangement of the slab."], "states": {"about": "All of these are r²SCAN+rVV10's, unless a key names another method. An atom's number is its place in the cell, and a bonded neighbour is any atom within about 1.3 times the sum of the covalent radii. A slab's gap and edges are those of the whole thin slab at its k-points, surface states and underside included, so they aren't the material's own. Where a molecule has no bound empty level, its LUMO is a state of its box. The dipole is the whole cell's, and is positive where its positive end is on top. Numbers differ from state to state. Positions are those of the reacting atom, its ligands and their bonded neighbours, or of the atoms around a vacancy, with the vacuum along +z.", "each": [{"state": "the starting surface", "formula": "Sc₃₀F₉₀", "bonded_neighbours_Å": {"Sc23": "F70 1.92, F97 1.98, F98 1.99, F99 1.99, F92 1.99"}, "bonds_that_tie_it_to_the_surface_Å": {"Sc23": [1.92, 1.98, 1.99, 1.99, 1.99]}, "bader_charges_e": {"Sc23": 2.27}, "gap_eV": {"r²SCAN+rVV10": 5.96, "HSE06-D3(BJ)": 7.66}, "band_edges_from_the_vacuum_eV": {"r²SCAN+rVV10": {"highest_filled": -10.08, "lowest_empty": -4.12}, "HSE06-D3(BJ)": {"highest_filled": -11.18, "lowest_empty": -3.52}}, "dipole_e_Å": 0.01, "positions_Å": "Sc23 8.91 1.27 15.91; F70 8.82 1.41 13.99; F92 10.78 0.63 16.08; F97 9.55 3.12 16.28; F98 7.06 1.87 16.30; F99 8.31 -0.61 16.11"}, {"state": "the surface with 1 N₂H₄ on its Sc atom", "formula": "Sc₃₀N₂H₄F₉₀", "other_starts_relaxed_by_dft_lie_higher_by_eV": [0.18, 0.21, 0.21], "bonded_neighbours_Å": {"Sc23": "F70 2.02, F97 2.05, F98 2.05, F99 2.05, F92 2.06, N121 2.24, N122 2.24"}, "bonds_that_tie_it_to_the_surface_Å": {"Sc23": [2.02, 2.05, 2.05, 2.05, 2.06]}, "ligands'_bonds_to_metal_atoms_Å": ["N₂H₄: N121–Sc23 2.24, N122–Sc23 2.24"], "rise_from_its_starting_place_Å": 0.06, "bader_charges_e": {"Sc23": 2.22, "N121": -0.81, "sum over the ligands": 0.21}, "gap_eV": {"r²SCAN+rVV10": 4.21, "HSE06-D3(BJ)": 5.63}, "band_edges_from_the_vacuum_eV": {"r²SCAN+rVV10": {"highest_filled": -7.36, "lowest_empty": -3.16}, "HSE06-D3(BJ)": {"highest_filled": -8.16, "lowest_empty": -2.53}}, "dipole_e_Å": 0.86, "positions_Å": "Sc23 8.90 1.26 15.97; F70 8.87 1.32 13.95; F92 10.81 0.54 15.73; F97 9.50 3.22 15.77; F98 6.99 1.98 15.77; F99 8.31 -0.68 15.73; N121 8.25 0.95 18.09; N122 9.56 1.58 18.09; H123 8.26 0.02 18.51; H124 7.53 1.53 18.51; H125 10.28 1.00 18.51; H126 9.55 2.51 18.51"}, {"state": "N₂H₄", "formula": "N₂H₄", "other_starts_relaxed_by_dft_lie_higher_by_eV": [0.12], "bader_charges_e": {"N1": -0.69}}, {"state": "the surface without its Sc atom and 3 F", "formula": "Sc₂₉F₈₇", "other_starts_relaxed_by_dft_lie_higher_by_eV": [0.4, 0.5, 0.62, 0.79], "bonded_neighbours_Å": {"Sc13": "F39 1.91, F69 2.00, F68 2.00, F70 2.00, F61 2.01", "Sc25": "F100 1.99, F109 2.03, F77 2.04, F90 2.04, F99 2.08, F101 2.21", "Sc23": "F97 2.00, F108 2.01, F95 2.02, F71 2.03, F92 2.11, F96 2.16", "Sc24": "F74 1.98, F98 2.00, F94 2.00, F108 2.13, F97 2.13, F99 2.14", "Sc28": "F86 2.00, F105 2.01, F106 2.03, F89 2.04, F109 2.11, F100 2.14", "F95": "Sc23 2.02, Sc22 2.11", "F90": "Sc25 2.04, Sc29 2.09"}, "gap_eV": {"r²SCAN+rVV10": 5.6, "HSE06-D3(BJ)": 7.32}, "dipole_e_Å": 0.18, "positions_Å": "Sc13 8.92 1.25 11.89; Sc23 7.74 -3.77 15.88; Sc24 6.18 -6.68 15.83; Sc25 3.96 2.60 15.89; Sc28 1.01 4.07 15.81; F90 2.55 1.25 15.30; F95 9.05 -5.18 15.27"}, {"state": "ScF₃(N₂H₄)", "formula": "ScN₂H₄F₃", "other_starts_relaxed_by_dft_lie_higher_by_eV": [0.0], "bonded_neighbours_Å": {"Sc1": "F2 1.86, F4 1.86, F3 1.88, N5 2.28"}, "bader_charges_e": {"Sc1": 2.13, "F2": -0.74, "F3": -0.75, "F4": -0.74, "N5": -0.78}, "homo_lumo_gap_eV": {"r²SCAN+rVV10": 6.2, "HSE06-D3(BJ)": 7.11}, "positions_Å": "Sc1 8.53 7.65 8.46; F2 9.03 6.36 7.22; F3 6.76 7.70 9.09; F4 9.85 8.36 9.56; N5 8.13 9.56 7.29; N6 6.75 9.58 6.87; H7 8.70 9.64 6.45; H8 8.37 10.35 7.89; H9 6.44 10.53 6.75; H10 6.22 9.16 7.63"}, {"state": "ScF₃", "formula": "ScF₃", "bonded_neighbours_Å": {"Sc1": "F3 1.84, F4 1.84, F2 1.84"}, "bader_charges_e": {"Sc1": 2.16, "F4": -0.72}}, {"state": "the surface without its Sc atom and 3 F, with its other metal atoms free to change sites", "formula": "Sc₂₉F₈₇", "other_starts_relaxed_by_dft_lie_higher_by_eV": [0.77, 0.79, 0.99, 1.0, 1.0, 1.1, 1.26], "bonded_neighbours_Å": {"Sc29": "F69 1.92, F96 1.96, F97 2.02, F91 2.02, F95 2.12", "F95": "Sc22 2.11, Sc29 2.12", "F69": "Sc29 1.92, Sc13 2.10", "F97": "Sc29 2.02, Sc23 2.17", "F96": "Sc29 1.96, Sc25 2.12", "F91": "Sc29 2.02, Sc26 2.12", "Sc26": "F81 1.95, F103 2.03, F104 2.04, F98 2.08, F109 2.09, F91 2.12", "Sc21": "F63 1.96, F105 2.04, F93 2.07, F107 2.10, F108 2.10, F92 2.10"}, "gap_eV": {"r²SCAN+rVV10": 5.53, "HSE06-D3(BJ)": 7.13}, "dipole_e_Å": 1.14}]}, "notes_on_the_results": {"doubts": ["In the surface without its Sc atom and 3 F, 3 atoms that lay over 6 Å from the site have moved by over 0.9 Å, so its energy includes a wider rearrangement, and may depend on the cell.", "Against the bulk crystal the vacancy costs 1.28 eV in r²SCAN+rVV10 but 1.83 in HSE06-D3(BJ), so its form may be peculiar to the former."]}, "run_times": ["r²SCAN+rVV10 relaxation in our DFT code, with the learned potential PET-MAD choosing the steps, 19 runs (116 to 126 atoms): 44 to 331 s each on 16 vCPUs (AMD EPYC, AMD EPYC 9755, Intel Xeon).", "r²SCAN+rVV10 single point in our DFT code, with a search for lower electronic states, 19 runs (116 to 126 atoms): 87 to 279 s each on 16 vCPUs (AMD EPYC, AMD EPYC 9755, Intel Xeon).", "search for low forms with the learned potential PET-MAD and D3(BJ), 3 runs (116 to 126 atoms): 873 to 2,608 s each on 16 vCPUs (Intel Xeon).", "search for low forms with the learned potential PET-MAD and D3(BJ), 3 runs (116 to 120 atoms): 1,536 to 3,007 s each on 32 vCPUs (AMD EPYC).", "rev-vdW-DF2 single point in our DFT code, with a search for lower electronic states, 4 runs (116 to 126 atoms): 55 to 172 s each on 16 vCPUs (AMD EPYC, AMD EPYC 9755, Intel Xeon).", "RPBE single point in our DFT code, with a search for lower electronic states, 4 runs (116 to 126 atoms): 38 to 95 s each on 16 vCPUs (AMD EPYC, AMD EPYC 9755, Intel Xeon).", "HSE06-D3(BJ) single point in our DFT code, with a search for lower electronic states, 3 runs (116 to 120 atoms): 18 to 24 s each on one H100.", "ωB97M-V single point in our DFT code, with a search for lower electronic states (120 atoms): 54 s on one H200.", "HSE06-D3(BJ) single point in our DFT code, with a search for lower electronic states (126 atoms): 785 s on 16 vCPUs (AMD EPYC 9755).", "a run of our DFT code that needed more memory (126 atoms): 1,562 s on 16 vCPUs (Intel Xeon).", "ωB97M-V single point in our DFT code, with a search for lower electronic states, 3 runs (116 to 126 atoms): 52 to 58 s each on one H100.", "search for a molecule's low forms with the learned potential OrbMol-v2, 3 runs (4 to 10 atoms): 13 to 20 s each on 8 vCPUs (AMD EPYC).", "r²SCAN+rVV10 relaxation of a molecule in our DFT code, with the learned potential OrbMol-v2 choosing the steps, 5 runs (4 to 10 atoms): 16 to 52 s each on 16 vCPUs (AMD EPYC, Intel Xeon).", "r²SCAN+rVV10 single point of a molecule in our DFT code, with a search for lower electronic states, 5 runs (4 to 10 atoms): 27 to 97 s each on 8 vCPUs (AMD EPYC, AMD EPYC 9755).", "rev-vdW-DF2 single point of a molecule in our DFT code, with a search for lower electronic states, 3 runs (4 to 10 atoms): 20 to 45 s each on 8 vCPUs (AMD EPYC, AMD EPYC 9755).", "RPBE single point of a molecule in our DFT code, with a search for lower electronic states, 3 runs (4 to 10 atoms): 9 to 26 s each on 8 vCPUs (AMD EPYC, AMD EPYC 9755).", "HSE06-D3(BJ) single point of a molecule in our DFT code, with a search for lower electronic states, 2 runs (4 to 6 atoms): 21 to 24 s each on 8 vCPUs (AMD EPYC).", "ωB97M-V single point of a molecule in our DFT code, with a search for lower electronic states, 2 runs (4 to 6 atoms): 60 to 74 s each on 8 vCPUs (AMD EPYC).", "HSE06-D3(BJ) single point of a molecule in our DFT code, with a search for lower electronic states (10 atoms): 47 s on 16 vCPUs (Intel Xeon).", "ωB97M-V single point of a molecule in our DFT code, with a search for lower electronic states (10 atoms): 98 s on 16 vCPUs (Intel Xeon).", "r²SCAN+rVV10 single point of the bulk crystal in our DFT code, with a search for lower electronic states (4 atoms): 5 s on 16 vCPUs (AMD EPYC).", "rev-vdW-DF2 single point of the bulk crystal in our DFT code, with a search for lower electronic states (4 atoms): 4 s on 16 vCPUs (AMD EPYC).", "RPBE single point of the bulk crystal in our DFT code, with a search for lower electronic states (4 atoms): 5 s on 16 vCPUs (AMD EPYC).", "HSE06-D3(BJ) single point of the bulk crystal in our DFT code, with a search for lower electronic states (4 atoms): 13 s on one H200.", "ωB97M-V single point of the bulk crystal in our DFT code, with a search for lower electronic states (4 atoms): 16 s on one H200."]}